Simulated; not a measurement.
{"formula": "Fr2BaNb2O7", "space_group": "C2/m", "property": "relaxed structure and formation energy", "method": {"name": "r²SCAN", "program": "dft", "known_error": "On oxides and halides in our tests, it missed measured formation enthalpies by 0.07 eV per atom and volumes by 1% on average."}, "notes": ["The values with spin–orbit coupling rest on a further run, with no atom moved. All the others leave it out.", "The hull is built from a list of measured and predicted phases of these elements, in the same method. Most of those were relaxed by a learned potential and then loosely by DFT, which in a few left the potential's cell as it was.", "A label such as O1 counts that element's sites, in the structure's order.", "Our list of phases has no other structure of this formula, so none was compared.", "Nearly all the compounds of Fr from which the hull is built are copies of like elements' compounds, so a missing competing phase is likelier than usual.", "Francium has no stable isotope, so this crystal is radioactive.", "The gap in r²SCAN is typically 20 to 30% too narrow, by our tests."], "structure": {"cell": {"a": 5.809, "b": 5.794, "c": 12.775, "beta": 102.87}, "sites": [["Fr", "4i", 0.1902, 0, 0.376], ["Ba", "2a", 0, 0, 0], ["Nb", "4i", 0.3945, 0, 0.8293], ["O", "2b", 0, 0.5, 0], ["O", "4i", 0.3473, 0, 0.6823], ["O", "8j", 0.1776, 0.2478, 0.8408]], "relaxed_in": "r²SCAN", "before_relaxation": {"source": "a guess, made by putting other elements into another crystal's structure, with its cell estimated from like compounds, by learned potentials and a fit to DFT's volumes", "space_group": "C2/m", "cell": {"a": 5.852, "b": 5.832, "c": 12.497, "beta": 103.18}, "sites": [["Fr", "4i", 0.1902, 0, 0.3796], ["Ba", "2a", 0, 0, 0], ["Nb", "4i", 0.3946, 0, 0.8225], ["O", "2b", 0, 0.5, 0], ["O", "4i", 0.3417, 0, 0.6702], ["O", "8j", 0.1735, 0.2479, 0.8349]]}}, "values": {"formation_energy_eV_per_atom": -2.794, "energy_above_hull_meV_per_atom": 3, "band_gap_eV": 2.53, "gap_is_direct": false, "least_direct_gap_eV": 3.02, "density_g_per_cm3": 6.98, "volume_Å3_per_atom": 17.47, "magnetic_order": "none", "formation_energy_with_spin_orbit_eV_per_atom": -2.797, "band_gap_with_spin_orbit_eV": 2.51, "least_direct_gap_with_spin_orbit_eV": 2.96, "dimensions_of_bonding": 3, "is_polar": false, "nearest_neighbours_Å": {"Nb–O": 1.84, "Ba–O": 2.84, "Fr–O": 2.94}, "neighbours": {"Fr": "9 O at 2.94 to 3.82 Å and 4 Nb (1 at 3.80, 2 at 3.86 and 1 at 3.94 Å)", "Ba": "12 O (4 at 2.84, 4 at 2.86 and 4 at 2.90 Å) [BaO₁₂ cuboctahedron]", "Nb": "6 O at 1.84 to 2.18 Å [NbO₆ octahedron, uneven bonds, angles 84 to 97°]", "O1": "2 Nb at 2.13 Å (180° apart) and 4 Ba at 2.90 Å", "O2": "1 Nb at 1.84 Å and 5 Fr (4 at 2.94 to 3.04 and 1 at 3.82 Å)", "O3": "2 Nb at 1.94 and 2.18 Å (170° apart), 2 Ba at 2.84 and 2.86 Å and 2 Fr at 3.37 and 3.41 Å"}, "shortest_distances_of_other_pairs_Å": {"Ba–Nb": 3.5}, "lowest_mixture_of_other_formulas": [{"formula": "Ba5Nb4O15", "space_group": "P-3m1", "share_of_atoms": 0.4, "formation_energy_eV_per_atom": -3.21, "structure_is_from": "the Materials Project"}, {"formula": "FrNbO3", "space_group": "P2_1/c", "share_of_atoms": 0.333, "formation_energy_eV_per_atom": -2.693, "structure_is_by_analogy": true}, {"formula": "Fr3NbO4", "space_group": "Pnma", "share_of_atoms": 0.267, "formation_energy_eV_per_atom": -2.307, "structure_is_by_analogy": true}], "energy_above_that_mixture_meV_per_atom": 3}, "notes_on_the_results": {"notes": ["DFT reaches this structure both by itself and after a learned potential has taken the relaxation's first steps. No distortion of lower symmetry was looked for, except any that an order of spins or orbitals brings, so the crystal may be unstable against one.", "Through its 12 O, Ba shares faces with 4 Ba and 8 Nb, and corners with 4 Ba. Through its 6 O, Nb shares faces with 4 Ba, and corners with 5 Nb (Nb–O–Nb 170 to 180°). That count leaves out Fr.", "The strongest bonds, judged by their lengths, form a three-dimensional network, which would be layers without the Fr–O bonds of 3.82 Å or more.", "The formation energy is relative to bcc Fr (a calculated form, as the solid has never been made), bcc Ba, bcc Nb and O₂ molecules.", "The relaxed crystal is itself among the listed phases, one built by analogy with a form of Cs₂BaNb₂O₇.", "No moments survive from a start with parallel spins.", "The band gap is indirect, from the zone-boundary point k = (1, 0, −0.5) to the zone-boundary point k = (0, 0, 0.5). The least direct gap lies at Γ. Here k is in the reciprocal axes of the conventional cell."]}, "run_times": {"relaxation_and_ground_state": ["The learned potential PET-MAD, first guess at the structure, which DFT may not use (12 atoms): 22 s on 4 vCPUs (Intel Xeon).", "r²SCAN single point, 3 runs (12 atoms): from 4 s (32 k-points) to 33 s (48 k-points, spin-polarised) on 4 vCPUs, summing to 55 s.", "r²SCAN relaxation, 2 runs (12 atoms): 54 s (32 k-points, 10 steps) and 2.1 min (48 k-points, 18 steps) on 4 vCPUs (Intel Xeon).", "r²SCAN relaxation (12 atoms, 192 k-points, 2 steps): 19 s on 16 vCPUs (Intel Xeon).", "r²SCAN single point with band energies (12 atoms, 48 k-points, bands at 106 k-points): 8 s on 16 vCPUs (AMD EPYC).", "r²SCAN single point with band energies (12 atoms, 48 k-points, bands at 36 k-points): 11 s on 4 vCPUs (AMD EPYC).", "r²SCAN+SOC single point with band energies (12 atoms, 32 k-points, bands at 11 k-points): 30 s on 16 vCPUs (Intel Xeon).", "Together these used 33 vCPU-minutes."]}}